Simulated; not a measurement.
{"formula": "Sr3W2O9", "space_group": "C2/c", "property": "orbital make-up of the electronic states", "method": {"name": "r²SCAN, with Löwdin's projections of the states", "program": "our DFT code", "known_error": "In our tests on 61 crystals, our DFT code and VASP agreed within 0.05 eV on a centre and 1 point on a share nine times in ten, but another choice of orbitals often changes a share by 10 to 60% of itself, and typically moves a centre by 0.1 eV, or by 0.3 for an early metal's d and 0.7 for a metal's p."}, "notes": ["Our DFT code projects the states on free atoms' orbitals, made orthogonal by Löwdin's method, and our own script averages over energy, so counts and shares are approximate.", "A shell's centre is the mean energy of the middle 80% of its filled states, over all its element's atoms, and its marks are the means around their 10% and 90% points. Its count includes its share of the bonds, so a formally empty shell has one too.", "What a shell has below the lowest energy that is counted, as in the 2s bands of N, O and F, is left out, so its count can be short.", "Energies are from the valence-band top, and states are counted down to −12 eV. A shell may have gaps between its marks, so its centre is a mean and needn't be a level. Weight in a distant band can pull a mark far out, and the centre too.", "The shares of the highest filled and the lowest empty state are means over any states that are degenerate with them. Those within 0.3 eV can differ, since a flatter band nearby can outweigh that state.", "The rest of the states lies in shells that aren't named, such as most elements' outer s, or in no orbital, as between the atoms. Most metals' empty p shells aren't projected on, so their neighbours' counts and shares take in part of that weight.", "The empty d shell of Sr is projected on for the shares, and not for the counts.", "The d shell of Sr is wide enough to take in part of the neighbours' states, so its weight in the filled states can be too high.", "These states are calculated without spin–orbit coupling, which would split W 5d.", "The remaining notes are on the crystal's structure and ground state.", "The measured crystal that matches it was made under high pressure, and may be only metastable at normal pressure.", "In a wide-gap oxide of Ti, V, Nb, Ta, Mo or W, the gap in r²SCAN is typically 0 to 15% below the measured edge of absorption, by our tests."], "structure": {"cell": {"a": 9.666, "b": 5.586, "c": 13.779, "beta": 103.15}, "sites": [["Sr", "4e", 0, 0.2403, 0.25], ["Sr", "8f", 0.1035, 0.2518, 0.5629], ["W", "8f", 0.1988, 0.2594, 0.844], ["O", "4e", 0, 0.7462, 0.25], ["O", "8f", 0.1163, 0.2059, 0.0906], ["O", "8f", 0.1203, 0.4832, 0.9125], ["O", "8f", 0.1579, 0.0071, 0.406], ["O", "8f", 0.2443, 0.4284, 0.2616]], "relaxed_in": "r²SCAN", "starting_structure": "a measured one from the Crystallography Open Database"}, "values": {"filled_shells": {"W 5d": {"electrons_per_atom": 3.1, "centre_eV": -4.15, "lower_mark_eV": -5.1, "upper_mark_eV": -2.8}, "O 2p": {"electrons_per_atom": 5.0, "centre_eV": -2.19, "lower_mark_eV": -4.7, "upper_mark_eV": -0.5}}, "shares_within_0.3_eV_of_the_valence_band_top_percent": {"O 2p": 97, "Sr 4d": 2, "the rest": 1}, "shares_within_0.3_eV_of_the_conduction_band_bottom_percent": {"W 5d": 65, "O 2p": 26, "Sr 4d": 4, "the rest": 6}, "shares_of_the_highest_filled_state_percent": {"O 2p": 98, "Sr 4d": 1, "the rest": 1}, "shares_of_the_lowest_empty_state_percent": {"W 5d": 66, "O 2p": 23, "Sr 4d": 4, "the rest": 8}}, "ground_state": {"method": "r²SCAN", "program": "our DFT code", "energy_above_hull_meV_per_atom": 17, "magnetic_order": "none"}, "run_times": {"this_property": ["Our DFT code, r²SCAN single point with density of states, 2 runs (28 atoms, 75 k-points, 720-point k-mesh for the density of states): 68 s to 1.8 min each on 16 vCPUs.", "Of these, the runs added for the analysis of the shells used 28 vCPU-minutes.", "Of these, the runs added for the analysis of the band edges used 18 vCPU-minutes."]}}